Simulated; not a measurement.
{"material": "PtSeS on PdS₂", "family": "stacked monolayers of transition-metal dichalcogenides", "design": {"first": "PdS2", "second": "PtSeS"}, "what": "The band offsets of one monolayer on another. The barrier for an electron is the second sheet's conduction edge less the first's, and for a hole the first's valence edge less the second's. Where a sheet's two faces are of different elements, the one named last faces the other sheet. A polar sheet's free structure may be given either way up. No sheet's stability was tested. Structures are Cartesian, in Å.", "method": "The programs are VASP 6.6.1 (our patched build r9) and our DFT code, both without spin polarisation. Each free sheet is relaxed in r²SCAN+rVV10 in VASP, within its structure type, after a rough relaxation in PBEsol. Its band edges against the vacuum are from HSE06 in VASP, plus a shift by spin–orbit coupling. Its r²SCAN edges, which are given for comparison, are also VASP's, without the coupling. For PdS₂, the spin–orbit shift is from r²SCAN in VASP. For PtSeS, the spin–orbit shift is from r²SCAN in VASP. The rise in the vacuum level across PtSeS is from HSE06 in VASP, without the coupling. A slightly strained common cell gives the spacing, the binding and the dipole that joining makes, which is added to the offsets. The stack is relaxed in r²SCAN+rVV10 in VASP, with no dipole correction, and then in our DFT code, with a dipole correction, to forces of 0.03 eV/Å. Its binding and dipole are from single points in r²SCAN+rVV10 in our DFT code, with a dipole correction and without spin–orbit coupling. The common cell stands for a twisted or incommensurate stack, on which the spacing and binding depend. The sheets' mixing of states and screening of each other are left out, as are excitons, and an alloy is one ordered cell. The check against measurements used only VASP, with spin–orbit shifts from r²SCAN, so the steps in our DFT code are untested against measurement.", "check_against_measurements": {"summary": "Five measured barriers for electrons, all between dichalcogenides of Mo, W or Pt, were missed by 0.07 eV on average, and the difference between two that share a sheet by 0.13 eV, against 0.29 for predicting no change. Three are differences of excitons' energies that neglect their binding, so are probably too small (Baranowski 2017, Catanzaro 2023, Zhao 2024), one is converted from a valence offset (Li 2021, with Goryca 2019's gaps), and the only one from tunnelling spectra was missed by 0.26 eV (Zhang 2025). No polar sheet, no sheet of Zr, Hf or Pd, and no gap or binding energy was checked.", "properties": {"barrier for electrons": {"bar": "missed, with only five measured junctions and four independent changes, where it asks for six of each (their error in a change was 0.13 eV, against 0.29 for predicting none)", "least_change_taken_as_resolved": "0.3 eV"}}, "failed": {"barrier for holes": "an error in a change of 1.12 eV, against a bar of 0.35 and 1.07 for predicting no change, mostly through three doubtful measurements among nine"}}, "caution": "Some of these results are doubtful; see the notes after them.", "first": {"name": "PdS2", "formula": "PdS2", "structure_type": "pentagons, like PdSe₂", "edges_against_the_facing_vacuum_eV": {"r2SCAN": {"valence": -5.717, "conduction": -4.298}, "HSE06": {"valence": -6.219, "conduction": -3.982}, "HSE06_with_spin_orbit_shift": {"valence": -6.212, "conduction": -3.998}}, "edges_in_this_cell's_zone": ["0.41 Å⁻¹ from Γ", "0.81 Å⁻¹ from Γ"], "gap_eV": 2.214, "least_direct_gap_eV": 2.674, "vacuum_rise_from_far_to_facing_side_eV": -0.0, "before_relaxing": {"symbols": ["Pd", "Pd", "S", "S", "S", "S"], "cell": [[5.4168, 0.0, 0.0], [0.0, 5.5388, 0.0], [0.0, 0.0, 15.3176]], "positions": [[0.0, 0.0, 7.6588], [2.7084, 2.7694, 7.6588], [2.112552, -0.636962, 7.0], [-2.112552, 0.636962, 8.3176], [0.595848, 2.132438, 7.0], [-0.595848, -2.132438, 8.3176]]}, "relaxed": {"symbols": ["Pd", "Pd", "S", "S", "S", "S"], "cell": [[5.40475, 0.0, 0.0], [0.0, 5.522563, 0.0], [0.0, 0.0, 15.2937]], "positions": [[0.0, 0.0, 7.64685], [2.702375, 2.761282, 7.64685], [2.150235, 4.914822, 7.0], [3.254515, 0.607741, 8.2937], [0.55214, 2.15354, 7.0], [4.85261, 3.369023, 8.2937]]}}, "second": {"name": "PtSeS", "formula": "PtSeS", "structure_type": "octahedra, like CdI₂", "edges_against_the_facing_vacuum_eV": {"r2SCAN": {"valence": -6.623, "conduction": -4.838}, "HSE06": {"valence": -6.923, "conduction": -4.655}, "HSE06_with_spin_orbit_shift": {"valence": -6.786, "conduction": -4.675}}, "edges_in_this_cell's_zone": ["Γ", "0.45 Å⁻¹ from Γ"], "gap_eV": 2.111, "least_direct_gap_eV": 2.29, "vacuum_rise_from_far_to_facing_side_eV": 0.744, "before_relaxing": {"symbols": ["S", "Pt", "Se"], "cell": [[3.4463, 0.0, 0.0], [-1.72315, 2.984583, 0.0], [0.0, 0.0, 16.970596]], "positions": [[-0.0, 1.989722, 7.0], [0.0, 0.0, 8.359818], [1.72315, 0.994861, 9.970596]]}, "relaxed": {"symbols": ["S", "Pt", "Se"], "cell": [[3.606292, 0.0, 0.0], [-1.803146, 3.12314, 0.0], [0.0, 0.0, 16.576884]], "positions": [[-0.0, 2.082093, 7.0], [-0.0, 0.0, 8.224162], [1.803146, 1.041047, 9.576884]]}}, "alignment": "type II, with electrons in PtSeS and holes in PdS₂, 1.74 eV apart", "barriers_from_first_into_second_eV": {"electron": -0.471, "hole": 0.368}, "stack": {"principal_strains": [[0.0004, -0.0052], [0.0052, -0.0004]], "spacing_A": 3.016, "rigid_binding_meV_per_A2": 17.11, "rise_of_second_sheet_by_the_dipole_eV": 0.206, "before_relaxing": {"symbols": ["Pd", "Pd", "S", "S", "S", "S", "Pd", "Pd", "S", "S", "S", "S", "Pd", "Pd", "S", "S", "S", "S", "Pd", "Pd", "S", "S", "S", "S", "Pd", "Pd", "S", "S", "S", "S", "Pd", "Pd", "S", "S", "S", "S", "Pd", "Pd", "S", "S", "S", "S", "Pd", "Pd", "S", "S", "S", "S", "S", "Pt", "Se", "S", "Pt", "Se", "S", "Pt", "Se", "S", "Pt", "Se", "S", "Pt", "Se", "S", "Pt", "Se", "S", "Pt", "Se", "S", "Pt", "Se", "S", "Pt", "Se", "S", "Pt", "Se", "S", "Pt", "Se", "S", "Pt", "Se", "S", "Pt", "Se", "S", "Pt", "Se", "S", "Pt", "Se", "S", "Pt", "Se", "S", "Pt", "Se", "S", "Pt", "Se", "S", "Pt", "Se", "S", "Pt", "Se", "S", "Pt", "Se"], "cell": [[10.814188, 0.0, 0.0], [5.407093, 21.976414, 0.0], [0.0, 0.0, 21.272584]], "positions": [[10.814187, 16.48231, 7.64685], [8.11064, 13.735258, 7.64685], [8.66302, 11.592816, 7.0], [7.558261, 15.877701, 8.2937], [10.261808, 14.339868, 7.0], [5.959473, 13.130649, 8.2937], [10.814188, 10.988207, 7.64685], [8.110641, 8.241155, 7.64685], [8.66302, 6.098713, 7.0], [7.558261, 10.383598, 8.2937], [10.261808, 8.845765, 7.0], [5.959473, 7.636546, 8.2937], [10.814188, 5.494103, 7.64685], [8.110641, 2.747051, 7.64685], [8.663021, 0.604609, 7.0], [7.558261, 4.889494, 8.2937], [10.261809, 3.351661, 7.0], [5.959474, 2.142442, 8.2937], [5.407093, 16.48231, 7.64685], [13.517735, 13.735258, 7.64685], [3.255926, 11.592816, 7.0], [12.965355, 15.877701, 8.2937], [4.854714, 14.339868, 7.0], [11.366567, 13.130649, 8.2937], [5.407093, 10.988207, 7.64685], [2.703547, 8.241155, 7.64685], [3.255926, 6.098713, 7.0], [12.965355, 10.383598, 8.2937], [4.854714, 8.845765, 7.0], [11.366567, 7.636546, 8.2937], [5.407094, 5.494103, 7.64685], [2.703547, 2.747051, 7.64685], [3.255927, 0.604609, 7.0], [2.151167, 4.889494, 8.2937], [4.854714, 3.351661, 7.0], [0.552379, 2.142442, 8.2937], [5.407094, 0.0, 7.64685], [8.11064, 19.229361, 7.64685], [8.66302, 17.086919, 7.0], [7.55826, 21.371805, 8.2937], [10.261808, 19.833972, 7.0], [5.959472, 18.624752, 8.2937], [0.0, 0.0, 7.64685], [13.517734, 19.229361, 7.64685], [14.070114, 17.086919, 7.0], [12.965355, 21.371805, 8.2937], [15.668902, 19.833972, 7.0], [11.366567, 18.624752, 8.2937], [11.124188, 8.541967, 11.6957], [12.926552, 9.588463, 12.919862], [11.124187, 10.634959, 14.272584], [9.321824, 5.40248, 11.6957], [11.124188, 6.448975, 12.919862], [9.321823, 7.495471, 14.272584], [7.519459, 2.262992, 11.6957], [9.321823, 3.309488, 12.919862], [7.519458, 4.355983, 14.272584], [11.124187, 21.099918, 11.6957], [7.519459, 0.17, 12.919862], [5.717094, 1.216496, 14.272584], [12.926552, 17.96043, 11.6957], [14.728917, 19.006926, 12.919862], [12.926551, 20.053422, 14.272584], [11.124188, 14.820943, 11.6957], [12.926552, 15.867438, 12.919862], [11.124187, 16.913934, 14.272584], [9.321823, 11.681455, 11.6957], [11.124188, 12.727951, 12.919862], [9.321822, 13.774446, 14.272584], [7.519459, 8.541967, 11.6957], [9.321823, 9.588463, 12.919862], [7.519458, 10.634959, 14.272584], [5.717094, 5.40248, 11.6957], [7.519459, 6.448975, 12.919862], [5.717093, 7.495471, 14.272584], [3.91473, 2.262992, 11.6957], [5.717094, 3.309488, 12.919862], [3.914729, 4.355983, 14.272584], [7.519458, 21.099918, 11.6957], [3.914729, 0.17, 12.919862], [2.112364, 1.216496, 14.272584], [9.321823, 17.96043, 11.6957], [11.124187, 19.006926, 12.919862], [9.321822, 20.053422, 14.272584], [7.519458, 14.820943, 11.6957], [9.321823, 15.867438, 12.919862], [7.519458, 16.913934, 14.272584], [5.717094, 11.681455, 11.6957], [7.519458, 12.727951, 12.919862], [5.717093, 13.774446, 14.272584], [3.914729, 8.541967, 11.6957], [5.717094, 9.588463, 12.919862], [3.914728, 10.634959, 14.272584], [2.112365, 5.40248, 11.6957], [3.914729, 6.448975, 12.919862], [2.112364, 7.495471, 14.272584], [11.124189, 2.262992, 11.6957], [2.112365, 3.309488, 12.919862], [11.124188, 4.355983, 14.272584], [14.728917, 21.099918, 11.6957], [0.31, 0.17, 12.919862], [9.321823, 1.216496, 14.272584], [5.717093, 17.96043, 11.6957], [7.519458, 19.006926, 12.919862], [5.717093, 20.053422, 14.272584], [3.914729, 14.820943, 11.6957], [5.717093, 15.867438, 12.919862], [14.728916, 16.913934, 14.272584], [12.926553, 11.681455, 11.6957], [3.914729, 12.727951, 12.919862], [12.926552, 13.774446, 14.272584]]}, "relaxed": {"symbols": ["Pd", "Pd", "S", "S", "S", "S", "Pd", "Pd", "S", "S", "S", "S", "Pd", "Pd", "S", "S", "S", "S", "Pd", "Pd", "S", "S", "S", "S", "Pd", "Pd", "S", "S", "S", "S", "Pd", "Pd", "S", "S", "S", "S", "Pd", "Pd", "S", "S", "S", "S", "Pd", "Pd", "S", "S", "S", "S", "S", "Pt", "Se", "S", "Pt", "Se", "S", "Pt", "Se", "S", "Pt", "Se", "S", "Pt", "Se", "S", "Pt", "Se", "S", "Pt", "Se", "S", "Pt", "Se", "S", "Pt", "Se", "S", "Pt", "Se", "S", "Pt", "Se", "S", "Pt", "Se", "S", "Pt", "Se", "S", "Pt", "Se", "S", "Pt", "Se", "S", "Pt", "Se", "S", "Pt", "Se", "S", "Pt", "Se", "S", "Pt", "Se", "S", "Pt", "Se", "S", "Pt", "Se"], "cell": [[10.814188, 0.0, 0.0], [5.407093, 21.976414, 0.0], [0.0, 0.0, 21.134235]], "positions": [[11.238435, 16.454695, 7.967367], [8.544831, 13.699902, 8.119331], [9.10122, 11.548698, 7.490027], [8.008965, 15.89207, 8.655315], [10.693021, 14.27421, 7.42973], [6.390834, 13.094388, 8.731953], [11.251788, 10.936059, 8.130657], [8.53364, 8.176752, 7.993089], [9.107074, 6.09438, 7.186632], [7.960248, 10.294646, 8.721649], [10.685265, 8.822381, 7.401551], [6.350484, 7.519707, 8.468896], [11.255071, 5.429848, 7.763988], [8.537357, 2.689088, 7.595278], [9.108299, 0.548768, 6.940737], [7.928534, 4.782143, 8.308782], [10.68045, 3.336862, 6.975725], [6.338588, 2.10285, 8.102786], [5.844519, 16.462685, 8.009999], [13.951107, 13.707283, 8.106632], [3.686041, 11.576438, 7.4147], [13.379086, 15.88924, 8.653581], [5.284561, 14.302115, 7.433262], [11.804747, 13.096403, 8.7614], [5.831314, 10.945135, 8.056279], [3.151552, 8.188894, 7.868045], [3.681451, 6.114796, 6.98742], [13.42091, 10.295955, 8.667296], [5.292722, 8.849682, 7.249014], [11.850431, 7.513231, 8.545914], [5.817193, 5.439892, 7.612323], [3.161399, 2.690909, 7.44493], [3.680925, 0.531507, 6.76897], [2.63474, 4.792422, 8.224488], [5.294379, 3.338841, 6.773782], [1.045241, 2.094398, 8.173981], [5.817109, -0.053076, 7.493122], [8.558117, 19.191633, 7.718635], [9.093138, 16.994829, 7.237052], [8.039682, 21.388176, 8.200541], [10.69936, 19.728795, 6.9719], [6.427297, 18.657921, 8.459237], [16.659385, 21.930173, 7.620737], [13.942472, 19.201466, 7.809066], [14.509386, 17.024253, 7.310142], [13.347566, 21.382461, 8.247619], [16.090327, 19.756114, 7.100587], [11.760904, 18.662783, 8.436665], [10.77263, 8.624913, 11.522427], [12.597487, 9.623538, 12.756287], [10.806662, 10.667654, 14.131062], [9.019993, 5.473334, 11.432446], [10.79377, 6.49462, 12.688436], [8.976451, 7.505315, 14.053127], [7.222548, 2.296451, 11.360244], [8.994289, 3.34539, 12.61586], [7.166641, 4.369309, 13.945349], [10.804679, 21.103208, 11.344414], [7.19524, 0.196532, 12.576708], [5.380326, 1.252297, 13.883787], [12.619254, 17.946633, 11.49111], [14.400677, 19.026966, 12.7022], [12.579079, 20.124086, 13.977204], [10.78927, 14.846368, 11.548604], [12.600614, 15.89552, 12.759695], [10.79585, 17.000905, 14.052607], [9.007308, 11.743517, 11.577515], [10.795466, 12.776358, 12.806549], [8.985373, 13.842458, 14.133798], [7.202568, 8.623062, 11.531845], [8.992677, 9.638065, 12.77577], [7.181359, 10.660924, 14.14113], [5.390202, 5.461439, 11.384648], [7.191807, 6.485043, 12.653161], [5.387407, 7.473216, 14.035661], [3.576874, 2.296651, 11.31374], [5.388575, 3.340314, 12.553065], [3.590621, 4.351531, 13.923003], [7.159846, 21.092175, 11.389834], [3.583802, 0.200317, 12.546131], [1.80607, 1.258568, 13.912838], [8.988248, 17.960113, 11.448261], [10.796469, 19.041512, 12.633864], [8.996394, 20.127849, 13.942129], [7.177541, 14.835691, 11.585555], [8.990958, 15.910163, 12.746932], [7.200322, 16.993358, 14.086187], [5.374446, 11.703838, 11.598437], [7.188115, 12.760292, 12.8023], [5.397432, 13.80351, 14.170417], [3.59092, 8.59646, 11.508745], [5.386733, 9.614531, 12.773496], [3.579953, 10.62868, 14.14267], [1.757085, 5.476915, 11.42293], [3.585586, 6.478896, 12.651483], [1.801459, 7.500859, 14.047447], [10.76653, 2.290025, 11.383978], [1.779156, 3.342109, 12.572374], [10.811354, 4.368383, 13.966964], [14.424283, 21.079999, 11.421312], [-0.021018, 0.19502, 12.619199], [8.978797, 1.250879, 13.94341], [5.365741, 17.924342, 11.517383], [7.185074, 19.031807, 12.659624], [5.400051, 20.109204, 14.004848], [3.603471, 14.804587, 11.598378], [5.386471, 15.888121, 12.799932], [14.387677, 16.969422, 14.106918], [12.597748, 11.735768, 11.604186], [3.586525, 12.750652, 12.835044], [12.596166, 13.833867, 14.158764]]}}, "notes_on_the_results": {"warnings": ["In this cell PdS₂ ripples by 0.7 Å from crest to trough, in r²SCAN+rVV10. The spacing is between the faces' mean heights, and the binding is against the sheets held in that shape."]}, "run_times": ["relaxation in r²SCAN+rVV10, in our DFT code (111 atoms): 251 s on 16 vCPUs (AMD EPYC).", "single point in r²SCAN+rVV10, in our DFT code, 3 runs (48 to 111 atoms): 19 to 64 s each on 16 vCPUs (AMD EPYC)."]}